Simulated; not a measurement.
{"title": "A matched pair for the selective deposition of Mo: MoCl₅, with PhNMe₂ as the inhibitor, on TiN(100) and on Al₂O₃", "precursor": "MoCl₅ [molybdenum pentachloride]", "inhibitor": "PhNMe₂ [N,N-dimethylaniline]", "co-reactant": "H₂ [hydrogen]", "series": ["Selective deposition: MoCl₅ [molybdenum pentachloride], after each inhibitor, on two surfaces. The first is bare TiN(100), and the second is amorphous Al₂O₃ with 7.2 OH per nm²"], "method": "Plane-wave PAW DFT, on periodic slabs. Learned potentials quenched any glass and proposed the poses and paths, and r²SCAN+rVV10 refined the lowest, so it gives the structures, bond lengths and charges. The other functionals' energies are single points on those structures, with hybrids only where the slab has a gap. A lower pose or path may exist, and only a few sorts of first reaction were searched. On a layer those were up to three sorts at what is left of the surface, and one attack on the inhibitor.", "known_errors": "Such calculations failed our test of whether they predict a measured selectivity. A kinetic rule, which we fixed beforehand, turned their energies into a call of growth on one surface, on the other, or with no selectivity. It was right for 22 of 50 published cases (44%), where always saying “no selectivity” is right for 25. Of the 25 selective cases it got 6 and had 3 backwards, and it called 9 of the other 25 selective. Where all the functionals agreed it was right for 19 of 38. On 24 further cases it got 11, as does that same guess. This tests the slabs, the energies and that rule together, and says nothing of any one energy's accuracy. The simpler comparisons of rates that are given here weren't tested themselves, and neither they nor the methods' agreement should be read as a forecast of whether or where a film grows. Each surface is one small, ideal patch, which is taken to stay as it is. A rate is that of the most reactive site that was found, however scarce, so a face with few such sites can seem as reactive as one with many. Steps, grain boundaries, dirt, later reactions, the precursor's decomposition in the gas and the growth of nuclei are left out, so a ratio of first steps' rates isn't a film's selectivity. This method's transition states missed our check against measurements: r²SCAN+rVV10 put 18 of 19, mostly of small molecules on silicon and metals, lower against the gas than experiments do, and was off by 0.38 eV on average (76% of their mean size, or 3.7 decades in a rate at 250 °C), and rev-vdW-DF2 by 0.30 eV (59%). A second check judged r²SCAN+rVV10's mean errors by pass marks that we fixed beforehand. Its measurements are mostly of small molecules, and its desorptions mostly of weakly bound ones, near 200 K. The 55 free-energy barriers to desorption from metals were 22% off, mostly too high, which passes, but is no better than guessing one value for all (rev-vdW-DF2 was 30% off, mostly too low, and misses). Without Au and Ag r²SCAN+rVV10's error is 32%, which would miss. The 31 on bare oxides and graphite were 18% off, which passes (rev-vdW-DF2 was 29% off, and misses). The 20 prefactors of desorption were 1.5 decades off, mostly too high, which only just passes, but is no better than guessing one value for all. The 16 free-energy barriers to a first reaction on metals were 26% off, mostly too low, which misses (rev-vdW-DF2 was 26% off, mostly too low, and misses). The 14 free-energy barriers to a layer's decomposition on metals were 51% off, mostly too high, which misses, and is no better than guessing one value for all (rev-vdW-DF2 was 50% off, and misses). The worst was four times too high, in a perfect layer that left its fragments no free site, and 3 more layers gave no value. The 10 chances that a precursor reacts at a collision were 4.2 decades off, too high in 8, which misses, and is no better than guessing one value for all (rev-vdW-DF2 was 4.0 decades off, too high in 8, and misses). About half of those references are our estimates from the dose that saturates a face, whereas the calculation is for its best site. The 12 chances that H₂ or CH₄ reacts at a collision with a metal were 1.6 decades off, too high in 12, which passes (rev-vdW-DF2 was 1.0 decades off, too high in 10, and passes). The 43 full layers' densities were 27% off, which misses. On metals the outcome was right for 42 of 43 molecules that react on heating, and 18 of 27 that leave whole, which misses. Another 5 of its slowest cases hadn't ended. No rate was checked for a precursor of Mo, Ru or Hf, on a native oxide, or for any precursor on a layer. The Al₂O₃ slab isn't in its lowest form. The values here count from the slab as it was prepared, unless they say otherwise.", "definitions": "Energies are electronic ones, in eV, with no zero-point term. A binding energy, a top and a reaction energy count from the surface and the molecule apart, and are negative where they lie lower. A reaction's top is its highest saddle, or what stands in for one, and its products may lie higher still. Its barrier is that top above the whole molecule's bound state, as it's given. No barrier was searched between that state and the gas or a path's start, so the desorption barrier is taken as the binding's size. A reaction's values are those of the site where its path was followed, and its product may lie lower at another. A table of the fastest reaction's rates takes each method's own fastest at each temperature. But on a layer each reaction's way in from the gas was followed too, and gives the top where it's the harder step. A layer's loss counts from the intact layer, with any co-reactant apart. It's that of one of the better-held molecules, so a weaker one may go sooner, and the last ones later. A method that has no value for it is given r²SCAN+rVV10's in the fates. Those and the uptakes are a freshly dosed layer's, before any co-reactant. A star marks what is bound to the surface, and ·H a molecule or ligand that has taken up a hydrogen.", "rates": {"about": "Rates are by transition-state theory, from each named method's energies on r²SCAN+rVV10's structures, with a value for each temperature. The spread is the range of the methods' logarithms. rev-vdW-DF2 and optB88-vdW are close kin, so their agreement shows little. Gases are ideal, with their translation, rigid rotation, symmetry number and spin. Calculated vibrations are r²SCAN+rVV10's harmonic ones, of the whole molecule and of the surface's light atoms that it engages. A small imaginary one counts as real, and any under 50 cm⁻¹ is raised to that. Estimated vibrations come from a rule of ours, which turns a gas's rigid motions into soft vibrations and is fitted to calculated ones, so their prefactors are only typical ones. On 919 calculated states, most of them outside that fit, it misses the free energy's thermal part by 12% on average (about 13-fold in a rate at 280 °C), and by far more with bulky ligands, so it's shifted to match a like calculated state where there is one. Every site is taken to cover 0.2 nm², to match the calculated one, to ignore its neighbours and to trap each molecule that strikes it while it's empty. Desorption follows from that by detailed balance. “At once” marks a constant over kT/h, about 10¹³ s⁻¹, where this theory fails and no spread is given. A reaction's rate is how fast an unreacted site is converted for good, if that were its only reaction. A product can fall back until its by-product leaves, or until a further step uses it up, which is assumed to take a second. Only the time that a site spends unreacted is counted, so a rate can exceed that step's. A layer's group that leaves as a molecule counts as lost only once it's in the gas. An H atom that splits off an arriving molecule on a metal is assumed not to return. The rate includes the wait for a molecule, so it can't exceed the collisions, and methods that all reach that limit may still differ on the barrier. Tunnelling, other conformers and a weakly bound molecule's free gliding are left out, so the spread isn't the whole error. These are single steps on an ideal face, and not rates of growth.", "celsius": [250, 400, 550], "pressures_Pa": {"precursor": 10, "inhibitor": 100, "co-reactant": 100}}, "surfaces": {"TiN(100)": {"is": "bare TiN(100)", "work_function_eV": {"r²SCAN+rVV10": 2.79}}, "Al₂O₃": {"is": "amorphous Al₂O₃ with 7.2 OH per nm²", "note": "This is one patch of 1.1 nm² of one glass, whose sites differ from each other and from other patches'.", "its_form_here": "These are the values of another form of the surface, 0.15 eV below the prepared one in r²SCAN+rVV10, to which it relaxed once a molecule was taken off.", "slab's_band_edges_from_the_vacuum_eV": {"r²SCAN+rVV10": {"highest_filled": -6.02, "lowest_empty": -1.62}, "HSE06-D3(BJ)": {"highest_filled": -6.81, "lowest_empty": -1.44}}}}, "precursor_on_the_clean_surfaces": {"TiN(100)": {"cell": "1.16 nm², 104 atoms before the gas, 3×3 k-points and 510 eV", "whole_molecule": {"held_by": "4 bonds between its Cl and the face's Ti and 1 bond between its Mo and the face's N", "shortest_distances_Å": {"its Cl to the face's Ti": 2.42, "its Mo to the face's N": 2.23}, "its_most_stretched_bond": "Mo–Cl, by 10%", "bader_charge_of_the_bound_molecule_e": -1.43, "binding_energy_eV": {"r²SCAN+rVV10": -6.57, "rev-vdW-DF2": -5.69, "optB88-vdW": -5.89, "spread": "0.88 eV (13%)"}, "vibrations": "calculated", "desorption": {"log10_prefactor_per_second_at_400_C": 18.9, "log10_rate_constant_per_second": {"r²SCAN+rVV10": [-43.1, -29.3, -20.5], "rev-vdW-DF2": [-34.6, -22.7, -15.1], "optB88-vdW": [-36.6, -24.2, -16.4], "spread": [8.5, 6.6, 5.4]}}}, "fastest_reaction_by_r²SCAN+rVV10_at_400_C": {"equation": "MoCl₅ → MoCl₄* + Cl*", "doubts": ["Some of these results are doubtful; see the notes after them."], "sort": "scission of its Mo–Cl bond", "lengths_at_its_top_Å": {"Mo–Cl, parting": 3.46}, "bader_charge_of_the_gas's_atoms_at_its_end_e": -1.78, "top_eV": {"r²SCAN+rVV10": -5.63, "rev-vdW-DF2": -4.83, "optB88-vdW": -5.07, "spread": "0.80 eV (14%)"}, "reaction_energy_eV": {"r²SCAN+rVV10": -6.79, "rev-vdW-DF2": -5.97, "optB88-vdW": -6.19, "spread": "0.82 eV (12%)"}, "vibrations": "calculated", "log10_prefactor_per_second_at_400_C": 12.8, "notes_on_the_results": {"doubts": ["By r²SCAN+rVV10 at 400 °C its product mostly falls back, so its rate rests on the assumed further step, and would be higher if that is quicker."]}}}}, "inhibitor_on_the_clean_surfaces": {"TiN(100)": {"cell": "1.16 nm², 104 atoms before the gas, 3×3 k-points and 510 eV", "whole_molecule": {"held_by": "1 bond between its N and the face's Ti", "shortest_distances_Å": {"its N to the face's Ti": 2.59}, "bader_charge_of_the_bound_molecule_e": -0.09, "binding_energy_eV": {"r²SCAN+rVV10": -1.44, "rev-vdW-DF2": -1.21, "optB88-vdW": -1.41, "spread": "0.23 eV (16%)"}, "vibrations": "calculated", "desorption": {"log10_prefactor_per_second_at_400_C": 18.3, "log10_rate_constant_per_second": {"r²SCAN+rVV10": [5.6, 8.5, 10.2], "rev-vdW-DF2": [7.9, 10.3, 11.7], "optB88-vdW": [6.0, 8.7, 10.4], "spread": [2.3, 1.8, 1.5]}}}, "fastest_reaction_by_r²SCAN+rVV10_at_400_C": {"equation": "PhNMe₂ → C₈H₁₀N* + H*, by C–H scission, on the face's metal atoms", "doubts": ["Some of these results are doubtful; see the notes after them."], "sort": "scission of one of its C–H bonds on the face's metal atoms", "lengths_at_its_top_Å": {"C–H, parting": 1.64}, "bader_charge_of_the_gas's_atoms_at_its_end_e": -1.14, "barrier_eV": {"r²SCAN+rVV10": 1.63, "rev-vdW-DF2": 1.7, "optB88-vdW": 1.69, "spread": "0.07 eV (4%)"}, "top_eV": {"r²SCAN+rVV10": 0.19, "rev-vdW-DF2": 0.5, "optB88-vdW": 0.28, "spread": "0.31 eV (163%)"}, "reaction_energy_eV": {"r²SCAN+rVV10": -0.55, "rev-vdW-DF2": -0.12, "optB88-vdW": -0.41, "spread": "0.43 eV (78%)"}, "vibrations": "calculated", "log10_prefactor_per_second_at_400_C": 12.7, "notes_on_the_results": {"doubts": ["By r²SCAN+rVV10 at 400 °C its H could return within a second, so its rate holds only if that H is carried off.", "Its reaction energy is that of a lower form of the product, to which no way was calculated."]}}, "log10_rate_of_the_fastest_reaction_per_site_per_second": {"r²SCAN+rVV10": [-2.0, -1.6, -1.4], "rev-vdW-DF2": [-4.9, -3.9, -3.3], "optB88-vdW": [-2.8, -2.3, -1.9], "spread": [2.9, 2.3, 1.9]}, "other_reactions": [{"equation": "PhNMe₂ → C₈H₁₀N* + H*, by C–H scission, with the H going to the face's N", "r²SCAN+rVV10": {"top_eV": 0.02, "reaction_energy_eV": -0.26}, "notes_on_the_results": {"doubts": ["At 400 °C its product mostly falls back."]}}]}, "Al₂O₃": {"cell": "1.11 nm², 111 atoms before the gas, 1×1 k-points and 540 eV", "whole_molecule": {"held_by": "1 bond between its N and the face's Al", "shortest_distances_Å": {"its N to the face's Al": 2.21}, "its_most_stretched_bond": "N–C, by 6%", "bader_charge_of_the_bound_molecule_e": 0.04, "binding_energy_eV": {"r²SCAN+rVV10": -1.4, "rev-vdW-DF2": -1.26, "optB88-vdW": -1.54, "HSE06-D3(BJ)": -1.43, "ωB97M-V": -1.58, "spread": "0.32 eV (23%)"}, "vibrations": "calculated", "desorption": {"log10_prefactor_per_second_at_400_C": 19.1, "log10_rate_constant_per_second": {"r²SCAN+rVV10": [7.2, 9.9, 11.5], "rev-vdW-DF2": [8.6, 10.9, 12.4], "optB88-vdW": [5.9, 8.8, 10.7], "HSE06-D3(BJ)": [6.9, 9.7, 11.4], "ωB97M-V": [5.5, 8.5, 10.4], "spread": [3.1, 2.4, 2.0]}}}, "reactions": "None was found, of the sorts that are searched."}}, "inhibitor_layers": {"TiN(100)": {"form": "a layer of C₈H₁₀N from PhNMe₂, held by C–Ti and N–Ti bonds (PhNMe₂ → C₈H₁₀N* + ½ H₂)", "doubts": ["Some of these results are doubtful; see the notes after them."], "molecules_in_the_cell": 4, "molecules_per_nm2": 2.2, "height_Å": 5.7, "bonds_to_the_face": {"N–Ti": {"for_each_molecule": 1.0, "mean_Å": 2.4}, "C–Ti": {"for_each_molecule": 1.0, "mean_Å": 2.22}}, "share_of_the_face_hidden_from_above": 0.9, "widest_opening_from_above_Å": 1.2, "widest_opening_with_one_missing_Å": 6.1, "energy_of_adding_the_first_eV": {"r²SCAN+rVV10": -0.61, "rev-vdW-DF2": -0.33, "optB88-vdW": -0.55, "spread": "0.28 eV (46%)"}, "loss_by_H₂": {"equation": "C₈H₁₀N* + H₂ → PhNMe₂ + H*", "top_eV": {"r²SCAN+rVV10": 0.6, "rev-vdW-DF2": 0.63, "optB88-vdW": 0.68, "spread": "0.08 eV (13%)"}, "reaction_energy_with_the_by_product_in_the_gas_eV": {"r²SCAN+rVV10": 1.27, "rev-vdW-DF2": 1.13, "optB88-vdW": 1.41, "spread": "0.28 eV (22%)"}, "vibrations": "calculated", "log10_rate_per_molecule_per_second": {"r²SCAN+rVV10": [-3.0, -1.4, -0.5], "rev-vdW-DF2": [-3.1, -1.7, -0.8], "optB88-vdW": [-4.2, -2.0, -1.0], "spread": [1.2, 0.6, 0.5]}}, "notes_on_the_results": {"doubts": ["The program warned of the cell with 1 molecule (density in vacuum).", "The program warned of the cell with 2 molecules (density in vacuum).", "The program warned of the cell with 3 molecules (density in vacuum).", "The program warned of the cell with 4 molecules (density in vacuum).", "The program warned of the cell with 5 molecules (density in vacuum).", "The program warned of the layer with a hole (density in vacuum)."]}}, "Al₂O₃": {"form": "a layer of whole PhNMe₂ molecules (PhNMe₂ → PhNMe₂*)", "doubts": ["Some of these results are doubtful; see the notes after them."], "molecules_in_the_cell": 1, "molecules_per_nm2": 0.9, "height_Å": 2.6, "bonds_to_the_face": {"N–Al": {"for_each_molecule": 1.0, "mean_Å": 2.21}}, "share_of_the_face_hidden_from_above": 0.43, "widest_opening_from_above_Å": 6.0, "face's_protons_left_in_the_cell": {"O–H": 8}, "energy_of_adding_the_first_eV": {"r²SCAN+rVV10": -1.4, "rev-vdW-DF2": -1.26, "optB88-vdW": -1.54, "HSE06-D3(BJ)": -1.43, "ωB97M-V": -1.58, "spread": "0.32 eV (23%)"}, "notes_on_the_results": {"doubts": ["By r²SCAN+rVV10 this form wouldn't be taken up in 100 s at 100 Pa and then stay for a second, between 100 and 300 °C, so the layer may not form.", "The layer that we call full hides 43% of the face, not counting the face's own groups, and has an opening 6.0 Å wide. Molecules in another form might fill that."]}}}, "precursor_on_a_full_layer": {"TiN(100)": "It wasn't calculated, since this layer isn't shown to stay at any of these temperatures, by any of the methods.", "Al₂O₃": "It wasn't calculated, since this layer isn't shown to stay at any of these temperatures, by any of the methods."}, "precursor_on_a_layer_with_one_molecule_missing": {"TiN(100)": "It wasn't calculated, since this layer isn't shown to stay at any of these temperatures, by any of the methods.", "Al₂O₃": "It wasn't calculated, since this layer isn't shown to stay at any of these temperatures, by any of the methods."}, "comparison": {"about": "These are calculated steps on ideal slabs, and no forecast of whether or where a film grows, even where the methods agree. A rule that we built on such steps called 22 of 50 published cases of selective deposition rightly (44%), where always saying “no selectivity” gets 25. What follows comes from the same states as the rates above. The precursor's uptake is how often an empty site gains it for at least a second. Where the bound molecule stays that long, every collision is assumed to count, less any that a calculated saddle before that state turns back. Otherwise it's the collisions times the chance of its likeliest reaction that leaves its central atom there. It has a range where a product can fall back or carry that atom off, or where the whole molecule, if it ignored its neighbours, would fill most sites but leaves within a second, as the further step that uses that state up takes a second or no time. Where r²SCAN+rVV10 has a by-product leave within that second, its calculated exit is the further step, and gives no range. By our own criterion the inhibitor stays where a lone molecule takes the layer's form within 100 s at 100 Pa, and then can't return to the gas within a second. A form that loses an H to a metal, or an acidic one to a bare metallic nitride's N or a metal's adsorbed O (whose hop to the metal is assumed), stays instead unless it's over 0.2 eV uphill in free energy, with that H adsorbed or gone as H₂ at 0.1 Pa, and always where we lack the H's energy. The layer is then taken to be complete, unless heat removes one of its molecules, or takes one over the top of a scission on a metal (other than a β hydrogen's), within a second, which may only thin it, and the precursor then has no rate. Nor has it where a form that wouldn't last crosses such a top, or loses one of two fragments other than H, sooner than it returns to the gas. Otherwise, where no form stays the surface is taken to be clean, though a few molecules may still break there, and where only another form does, whose layer wasn't calculated, the precursor has no rate. A layer is full by our own cut-off on what a further molecule gains, and a missing molecule's site is as it was before the inhibitor came. Further bonds, cross-links and reactions of a molecule's leftover ligands are left out, and only a few sorts of loss were searched. A form that has given off a by-product is assumed not to return, though on a hydroxylated oxide it might, by taking a neighbouring OH's proton.", "the_inhibitor's_fate": {"TiN(100)": {"r²SCAN+rVV10": ["reacts too slowly to stay", "doesn't stay", "doesn't stay"], "rev-vdW-DF2": ["doesn't stay", "doesn't stay", "doesn't stay"], "optB88-vdW": ["reacts too slowly to stay", "doesn't stay", "doesn't stay"]}, "Al₂O₃": {"r²SCAN+rVV10": ["doesn't stay", "doesn't stay", "doesn't stay"], "rev-vdW-DF2": ["doesn't stay", "doesn't stay", "doesn't stay"], "optB88-vdW": ["doesn't stay", "doesn't stay", "doesn't stay"], "HSE06-D3(BJ)": ["doesn't stay", "doesn't stay", "doesn't stay"], "ωB97M-V": ["doesn't stay", "doesn't stay", "doesn't stay"]}}, "log10_of_the_precursor's_uptake_on_TiN(100)_over_that_on_Al₂O₃": {"without the inhibitor": {"r²SCAN+rVV10": [0.0, 0.0, 0.0], "rev-vdW-DF2": [0.0, 0.0, 0.0], "optB88-vdW": [0.0, 0.0, 0.0], "spread": [0.0, 0.0, 0.0]}}, "at_400_C": {"the inhibitor": "By r²SCAN+rVV10, on TiN(100) the inhibitor doesn't stay, and on Al₂O₃ it doesn't stay.", "without the inhibitor": "By r²SCAN+rVV10, on TiN(100) the precursor binds by 6.6 eV and stays, and is assumed to be taken up at every collision, which is an upper limit, as any barrier on its way in is left out. On Al₂O₃ the precursor is taken up by reacting (O–H* + MoCl₅ → O–MoCl₄* + HCl), at about 10^4 s⁻¹. On Al₂O₃ part of that reaction's way has no calculated top, so the rate may be too high. Its calculated uptake is within tenfold on the two by all 3 methods. It's over 1 s⁻¹ on both by all 3 methods."}}, "run_times": {"about": "Measured hours of all the calculations that this pair draws on, most of which other records share. A card is a GPU.", "programs": ["dft", "dft", "PET-MAD-S 1.6.0", "simple-dftd3 1.7"], "r²SCAN+rVV10": {"core_hours": 1156.2}, "rev-vdW-DF2": {"core_hours": 78.96}, "optB88-vdW": {"core_hours": 81.44}, "HSE06-D3(BJ)": {"core_hours": 1.43, "card_hours": 0.11}, "ωB97M-V": {"card_hours": 0.06}, "searches, and other runs": {"core_hours": 286.91, "card_hours": 0.12}}}